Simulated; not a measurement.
{"formula": "C4H10CaN2O5", "space_group": "P-1", "property": "large polarons", "method": {"name": "r²SCAN+rVV10, by Fröhlich's model and Feynman's solution of it, from the band masses, the Born charges and the vibrations at Γ, with the response to a field in r²SCAN", "program": "dft", "known_error": "In our tests on six simple semiconductors and halides, the electrons' coupling lay within 20% of the value that follows from measurements in five (listed by Devreese, arXiv:cond-mat/0004497) and was half of it in CuCl (whose measured phonon we took from memory), and holes, edges of d or f bands and compounds of Pb, Bi or Po weren't tested."}, "notes": ["Masses are in electron masses, at the polar phonons' energy from each band edge, and α is the Fröhlich coupling. The model leaves out short-range forces, which can trap a carrier whatever its α.", "Here k is in the reciprocal vectors of the cell that is given.", "The remaining notes are on the crystal's structure and ground state.", "The gap in r²SCAN+rVV10 is typically 20 to 30% too narrow, by our tests."], "structure": {"cell": {"a": 6.417, "b": 7.662, "c": 8.013, "alpha": 79.03, "beta": 80.83, "gamma": 72.04}, "sites": [["Ca", "2i", 0.1861, 0.1227, 0.0542], ["C", "2i", 0.015, 0.815, 0.3429], ["C", "2i", 0.2055, 0.8171, 0.4339], ["C", "2i", 0.3928, 0.7367, 0.8728], ["C", "2i", 0.4149, 0.3907, 0.225], ["O", "2i", -0.0034, 0.1083, 0.8104], ["O", "2i", 0.1173, 0.2693, 0.5716], ["O", "2i", 0.208, 0.7055, 0.8827], ["O", "2i", 0.2614, 0.3533, 0.8231], ["O", "2i", 0.4274, 0.8649, 0.9315], ["N", "2i", 0.1971, 0.3823, 0.2026], ["N", "2i", 0.3203, 0.951, 0.3446], ["H", "2i", 0.1195, 0.5019, 0.1305], ["H", "2i", 0.1084, 0.3767, 0.3199], ["H", "2i", 0.1426, 0.839, 0.5657], ["H", "2i", 0.2089, 0.343, 0.7166], ["H", "2i", 0.24, 0.4845, 0.8299], ["H", "2i", 0.3159, 0.6751, 0.4431], ["H", "2i", 0.3104, 0.0477, 0.4187], ["H", "2i", 0.4302, 0.5317, 0.1921], ["H", "2i", 0.4426, 0.3471, 0.3601], ["H", "2i", 0.4817, 0.8878, 0.3123]], "relaxed_in": "r²SCAN+rVV10", "starting_structure": "a measured one from the Crystallography Open Database"}, "values": {"electron_frohlich_coupling": 6.97, "electron_polaron_binding_meV": null, "electron_polaron_mass_m_e": null, "hole_frohlich_coupling": 6.49, "hole_polaron_binding_meV": null, "hole_polaron_mass_m_e": null, "mean_longitudinal_polar_phonon_meV": 51}, "ground_state": {"method": "r²SCAN+rVV10", "program": "dft", "energy_above_hull_meV_per_atom": 86, "magnetic_order": "none"}, "notes_on_the_results": {"notes": ["ε∞ is 2.56 and ε₀ is 4.88, and 1/ε∞ − 1/ε₀, as a mean over directions, is 0.186. The longitudinal polar modes that screen most lie between 21 and 196 meV. One mean stands for them only roughly.", "Electrons, at the zone-boundary point k = (0.5, 0, 0.5): the conductivity mass is 3.5, and α uses ⟨√m⟩² = 4.5. Summed over the polar modes, α is 6.97, and with a mean phonon of 52 meV the length √(ħ/2mω) is 4.0 Å. The polaron is bound by 420 meV, and its mass is 210. With the band's anisotropy, the coupling is taken to add to the polaron's mass as α = 8.93 would in a round band. By direction and band, the masses run from about 1.9 to 27 or more, so one mass stands for them only roughly. The polaron's binding and mass count as no value, since so strongly coupled a carrier may well trap itself and hop, which a large polaron's model doesn't describe.", "Holes, at the zone-boundary point k = (0.5, 0, 0): the conductivity mass is 3.5, and α uses ⟨√m⟩² = 3.8. Summed over the polar modes, α is 6.49, and with a mean phonon of 50 meV the length √(ħ/2mω) is 4.5 Å. The polaron is bound by 372 meV, and its mass is 50. By direction and band, the masses run from about 2.3 to 8.0 or more, so one mass stands for them only roughly. The polaron's binding and mass count as no value, since so strongly coupled a carrier may well trap itself and hop, which a large polaron's model doesn't describe.", "The remaining notes are on the crystal's structure and ground state.", "Its volume ends 7% smaller than in the measured structure from which it began. The calculation leaves out thermal and zero-point expansion."]}, "run_times": {"this_property": ["r²SCAN+rVV10 finite-difference Γ-point phonons with their ground state (44 atoms, 36 k-points): 21 min on 16 vCPUs (Intel Xeon).", "r²SCAN DFPT permittivity and Born charges with their ground state (44 atoms, 36 k-points, further k-points of its own for the field's response): 21 s on 16 vCPUs (AMD EPYC).", "r²SCAN+rVV10 single point with band energies, 2 runs (44 atoms, 36 k-points, bands at 189 k-points): 16 to 27 s each on 16 vCPUs (Intel Xeon).", "Together these used 5.9 vCPU-hours."]}}